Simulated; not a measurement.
{"what": "The passage of one Ca atom through monolayer 1H-MoSe₂ with a vacancy of one Mo and three of its Se neighbours (cut from the upper face).", "series": ["Metals through monolayer 1H-MoSe₂ with a vacancy of one Mo and three of its Se neighbours (cut from the upper face) (the metal changes)", "Ca through openings in monolayer 1H-MoSe₂ (the opening changes)"], "method": "Plane-wave PAW DFT in our DFT code, with a smooth cutoff about 450 eV, Gaussian smearing of 0.01 eV, a dipole correction and a search for lower electronic states at each minimum and top. Structures, and every value that names no other method, are from r²SCAN+rVV10 on Γ alone, at its own lattice constant. The values of HSE06+rVV10, rev-vdW-DF2, RPBE are single points at those structures, and not their own minima or saddles. HSE06's rVV10 has our DFT code's own fitted damping. RPBE has no dispersion. Each value under energies includes the change that r²SCAN+rVV10 gave on a Γ-centred 3×3 k-mesh. The periodic cell is neutral, with one guest, and the sheet free-standing, with no substrate, metal film or field. Energies are static, with no zero-point or thermal terms, and with collinear spin and no spin–orbit coupling.", "search": "The learned potential PET-MAD-S 1.6 proposed the structures: it dropped the atom on up to ten spots of each face (or of one, where they're alike) and put it at 16 random places in the sheet, all within 2.5 Å of the defect's middle, and relaxed 11 ways through, of which 1 had its minima relaxed in DFT. The minima and tops given here were then relaxed in r²SCAN+rVV10, with every atom free and the cell fixed, the tops by a climbing elastic band. The atom was also dropped into the widest channel in r²SCAN+rVV10 itself. The path is the lowest over all those hops, which may be joined through copies by symmetry. Hops that looked far lower than the highest weren't climbed. No path was tried on which the atom stays behind in place of one of the sheet's, so a lower route may exist. The landings and the path were chosen on the coarser k-mesh. In choosing the deepest minimum, one more within 0.15 eV of the lowest was also compared on the finer one.", "lab_check": "The barriers are unchecked, as we found no measured one for a metal's passage through a known opening. Against related measurements, mostly on supported sheets or bulk crystals, r²SCAN+rVV10 missed two of our marks. Taking a top under the free atom's energy plus 0.3 eV as passable, it gave 4 of 5 reported outcomes (3 of them inferred with DFT's help), but not the only one that was blocked, Au at bilayer silica. For K on graphene it gave a binding 46% (0.46 eV) stronger, and a height just over 7% lower, than those on graphite, against marks of 25% and 7%. It met our marks on 6 bond lengths in graphene's holes (1.2% off on average; 4 are EXAFS fits of N-doped carbon powders) and on adatoms' sites and magnetism (5 of 6 right, but not Co's site).", "known_errors": "The search can miss a lower path or minimum. A second one, with other random starts and twice the effort, moved 5 of 58 random cases' barriers by over 0.1 eV: one down by 0.4 eV (53%), and four up by 8 to 14%. Another learned potential led DFT to a barrier over 0.1 eV lower in 2 of 27 (by 4 to 5%), and to such a deeper minimum in 1 of 28 (by 7% of its binding). Cells about twice as large moved 10 barriers by 0.05 eV on average (1.5% of their mean, but 45% of the smallest), and their binding energies by up to 7%, though the cases that depend most on the k-mesh weren't among them. In 4 cases VASP, on the same structures, differed by up to 0.02 eV in the barrier (at most 8%) and up to 0.13 eV in the binding energy (29% of that one).", "definitions": "A minimum counts if the guest has pulled none of the sheet's atoms from its place and lies within 3.3 Å of the defect's axis, or else only where no other was found. A landing is the lowest such one that an atom dropped from that side relaxed into, which can lie within the sheet, or at which the proposed paths stopped at over 2.2 Å from the middle on that side, if the way from there has the same top. A barrier is the path's top over that landing, so it leaves out the energy to get away again afterwards. The binding energy is the free atom's and the empty sheet's, less that of the deepest minimum that counts, which needn't lie on the path. A height is over the sheet's middle plane, as that lies about the atom. The solid metal is fcc Ca.", "doubts": ["Some of these results are doubtful; see the notes after them."], "empty_sheet": {"cell": "Mo26Se51", "unstrained_lattice_constant_A": 3.304, "faces_are_alike": false, "widest_straight_channel_radius_to_the_nuclei_A": 1.8, "cell_moment_muB": {"r²SCAN+rVV10": 0.0, "HSE06+rVV10": 0.0, "rev-vdW-DF2": 0.0, "RPBE": 0.0}, "highest_filled_and_lowest_empty_level_from_the_upper_vacuum_eV": {"r²SCAN+rVV10": [-5.38, -4.5], "HSE06+rVV10": [-5.7, -4.41]}, "about": "This is the lowest form that was found from starts near the plain cut. One whose atoms have hopped to other sites could be lower.", "largest_move_as_the_opening_relaxed_A": 2.61, "rebuilt": "Its lowest form that was found, which is used here, has moved one Se from a height of -1.7 to 0.9 Å."}, "free_atom_moment_muB": {"r²SCAN+rVV10": 0.0, "HSE06+rVV10": 0.0, "rev-vdW-DF2": 0.0, "RPBE": 0.0}, "outcome": "In r²SCAN+rVV10 the opening holds the atom 2.9 eV more tightly than the perfect sheet does, so getting away costs more than passing.", "energies": {"barrier_from_above_eV": {"r²SCAN+rVV10": 0.89, "HSE06+rVV10": 0.77, "rev-vdW-DF2": 1.04, "RPBE": 0.98}, "barrier_from_below_eV": {"r²SCAN+rVV10": 0.72, "HSE06+rVV10": 0.6, "rev-vdW-DF2": 0.6, "RPBE": 0.58}, "binding_energy_eV": {"r²SCAN+rVV10": 4.33, "HSE06+rVV10": 4.33, "rev-vdW-DF2": 3.84, "RPBE": 3.32}, "top_over_the_free_atom_eV": {"r²SCAN+rVV10": -3.44, "HSE06+rVV10": -3.55, "rev-vdW-DF2": -2.8, "RPBE": -2.34}, "deepest_minimum_over_the_solid_metal_eV": {"r²SCAN+rVV10": -2.1}, "top_over_the_solid_metal_eV": {"r²SCAN+rVV10": -1.2}, "deepest_minimum_over_an_adatom_on_the_perfect_sheet_eV": {"r²SCAN+rVV10": -2.91, "HSE06+rVV10": -3.11, "rev-vdW-DF2": -2.83, "RPBE": -2.88}, "top_over_an_adatom_on_the_perfect_sheet_eV": {"r²SCAN+rVV10": -2.01, "HSE06+rVV10": -2.33, "rev-vdW-DF2": -1.78, "RPBE": -1.9}}, "agreement": {"barrier_from_above": "The 4 functionals span 0.27 eV (30% of r²SCAN+rVV10's value), and agree on the sign.", "binding_energy": "The 4 functionals span 1.01 eV (23% of r²SCAN+rVV10's value), and agree on the sign.", "top_over_the_free_atom": "The 4 functionals span 1.21 eV (35% of r²SCAN+rVV10's value), and agree on the sign."}, "rates": {"about": "log₁₀ of the passages a second of an atom at the upper landing, by Arrhenius's law with an assumed, and not calculated, attempt frequency of 10¹³ per second. It leaves out getting away on the far side, and the atom's leaving by easier ways.", "at_100_C": {"r²SCAN+rVV10": 1.0, "HSE06+rVV10": 2.6, "rev-vdW-DF2": -1.0, "RPBE": -0.2, "spread_in_decades": 3.6}, "at_400_C": {"r²SCAN+rVV10": 6.3, "HSE06+rVV10": 7.2, "rev-vdW-DF2": 5.2, "RPBE": 5.7, "spread_in_decades": 2.0}}, "landing_from_above": {"height_A": 1.0, "nearest_neighbours_A": {"Se": [2.71, 3.0, 3.0, 3.02], "Mo": [3.13, 3.13]}, "guest_hirshfeld_moment_muB": 0.0, "guest_bader_charge_e": 1.41, "largest_move_of_a_sheet_atom_A": 1.05, "cell_moment_muB": {"r²SCAN+rVV10": 0.0, "HSE06+rVV10": 0.0, "rev-vdW-DF2": 0.0, "RPBE": 0.0}, "highest_filled_and_lowest_empty_level_from_the_upper_vacuum_eV": {"r²SCAN+rVV10": [-5.2, -4.6], "HSE06+rVV10": [-5.48, -4.48]}}, "landing_from_below": {"height_A": -1.98, "nearest_neighbours_A": {"Se": [2.77, 2.77, 2.97], "Mo": [3.1, 3.1]}, "guest_hirshfeld_moment_muB": 0.0, "guest_bader_charge_e": 1.44, "largest_move_of_a_sheet_atom_A": 0.51, "cell_moment_muB": {"r²SCAN+rVV10": 0.0, "HSE06+rVV10": 0.0, "rev-vdW-DF2": 2.0, "RPBE": 0.0}, "highest_filled_and_lowest_empty_level_from_the_upper_vacuum_eV": {"r²SCAN+rVV10": [-5.2, -4.79], "HSE06+rVV10": [-5.48, -4.69]}}, "top_of_the_path": {"height_A": -0.48, "nearest_neighbours_A": {"Se": [2.73, 2.73, 2.75], "Mo": [3.19, 3.19, 3.46, 3.46]}, "guest_hirshfeld_moment_muB": 0.0, "guest_bader_charge_e": 1.39, "largest_move_of_a_sheet_atom_A": 1.05, "cell_moment_muB": {"r²SCAN+rVV10": 0.0, "HSE06+rVV10": 0.0, "rev-vdW-DF2": 0.0, "RPBE": 0.0}, "highest_filled_and_lowest_empty_level_from_the_upper_vacuum_eV": {"r²SCAN+rVV10": [-5.41, -5.0], "HSE06+rVV10": [-5.69, -4.85]}, "energy_of_bending_the_sheet_alone_eV": 1.53}, "path": {"about": "From above to below, in r²SCAN+rVV10, without the finer mesh. Energies count from the landing from above, and the images' include the smearing's entropy.", "steps": [{"minimum_eV": 0.0, "height_A": 1.0, "nearest_neighbours_A": {"Se": [2.71, 3.0, 3.0, 3.02], "Mo": [3.13, 3.13]}}, {"hop": "climbed", "top_eV": 0.88, "images_height_A": [1.0, 0.74, 0.2, -0.48, -1.19, -1.71, -1.98], "images_eV": [0.0, 0.16, 0.64, 0.94, 0.65, 0.31, 0.19], "images_cell_moment_muB": [0.0, 0.0, 0.0, 0.0, 0.0, 0.0, 0.0]}, {"minimum_eV": 0.19, "height_A": -1.98, "nearest_neighbours_A": {"Se": [2.77, 2.77, 2.97], "Mo": [3.1, 3.1]}}], "crosses_this_far_from_the_axis_A": 0.2}, "structures": {"about": "Cartesian positions in Å, from r²SCAN+rVV10, of the guest and of 24 of the sheet's atoms about its way.", "cell": [[14.866, 8.583, 0.0], [-14.866, 8.583, 0.0], [0.0, 0.0, 17.0]], "empty": ["Mo 3.38 0.04 -0.09", "Se 4.93 -0.96 1.61", "Se -3.30 1.85 1.64", "Se -3.29 1.95 -1.73", "Se 1.49 -0.78 -1.33", "Mo -1.69 2.83 -0.02", "Se 0.00 1.38 0.90", "Se -1.67 4.69 1.64", "Se -1.63 4.73 -1.67", "Mo 1.69 2.83 -0.02", "Se 3.30 1.85 1.64", "Se 3.29 1.95 -1.73", "Se 1.67 4.68 1.64", "Se 1.63 4.73 -1.67", "Mo -1.67 -2.89 -0.21", "Se 0.00 -3.60 1.54", "Se 0.00 -3.84 -1.81", "Mo 1.67 -2.88 -0.21", "Se 3.24 -3.75 1.56", "Se -3.24 -3.75 1.56", "Se -4.93 -0.96 1.61", "Se -4.98 -0.91 -1.74", "Mo -3.38 0.04 -0.09", "Se -1.49 -0.77 -1.32"], "landing_from_above": ["Ca 0.00 -0.62 1.10", "Mo 3.37 -0.07 -0.12", "Se 4.93 -1.01 1.60", "Se -3.28 1.78 1.64", "Se -3.18 1.95 -1.65", "Se 1.52 -0.80 -1.47", "Mo -1.63 2.94 0.11", "Se 0.00 2.01 1.74", "Se -1.69 4.82 1.72", "Se -1.59 4.73 -1.64", "Mo 1.63 2.94 0.11", "Se 3.28 1.78 1.64", "Se 3.18 1.95 -1.65", "Se 1.69 4.82 1.71", "Se 1.59 4.73 -1.64", "Mo -1.69 -2.91 -0.20", "Se 0.00 -3.61 1.56", "Se 0.00 -3.84 -1.84", "Mo 1.69 -2.91 -0.20", "Se 3.28 -3.77 1.55", "Se -3.28 -3.77 1.55", "Se -4.93 -1.01 1.60", "Se -4.99 -0.94 -1.77", "Mo -3.37 -0.07 -0.12", "Se -1.52 -0.80 -1.47"], "landing_from_below": ["Ca 0.00 1.22 -1.86", "Mo 3.36 -0.04 -0.19", "Se 4.89 -0.98 1.57", "Se -3.28 1.76 1.61", "Se -3.20 1.95 -1.73", "Se 1.69 -0.97 -1.74", "Mo -1.69 2.97 0.07", "Se 0.00 1.49 1.10", "Se -1.67 4.78 1.76", "Se -1.61 4.80 -1.63", "Mo 1.69 2.97 0.07", "Se 3.28 1.76 1.61", "Se 3.20 1.95 -1.73", "Se 1.67 4.78 1.76", "Se 1.61 4.80 -1.63", "Mo -1.73 -2.90 -0.26", "Se 0.00 -3.55 1.47", "Se 0.00 -3.87 -1.84", "Mo 1.73 -2.90 -0.26", "Se 3.26 -3.73 1.55", "Se -3.26 -3.73 1.55", "Se -4.89 -0.98 1.57", "Se -5.03 -0.95 -1.77", "Mo -3.36 -0.04 -0.19", "Se -1.69 -0.97 -1.75"], "top_of_the_path": ["Ca 0.00 0.30 -0.43", "Mo 3.43 -0.11 -0.22", "Se 4.92 -1.02 1.56", "Se -3.29 1.71 1.62", "Se -3.13 1.96 -1.63", "Se 1.86 -1.03 -1.93", "Mo -1.62 2.98 0.20", "Se 0.00 1.92 1.79", "Se -1.69 4.84 1.83", "Se -1.58 4.76 -1.55", "Mo 1.62 2.98 0.20", "Se 3.29 1.71 1.62", "Se 3.13 1.96 -1.63", "Se 1.69 4.84 1.83", "Se 1.58 4.76 -1.55", "Mo -1.83 -2.90 -0.37", "Se 0.00 -3.41 1.34", "Se 0.00 -3.82 -1.90", "Mo 1.83 -2.90 -0.37", "Se 3.28 -3.72 1.50", "Se -3.28 -3.72 1.50", "Se -4.92 -1.02 1.56", "Se -5.09 -0.97 -1.82", "Mo -3.43 -0.11 -0.22", "Se -1.86 -1.03 -1.93"]}, "notes_on_the_results": {"doubts": ["At the top an electronic state lies 0.06 eV under the one that the band followed. Its energy is given, though the structure isn't that state's own saddle."]}, "run_times": ["relaxation with r²SCAN+rVV10 in our DFT code (3 atoms): 7 s on 8 vCPUs (AMD EPYC).", "starting structures, relaxed by the learned potential PET-MAD-S 1.6 (77 atoms): 65 s on 4 vCPUs (AMD EPYC).", "r²SCAN+rVV10 relaxations in our DFT code, with searches for lower electronic states, 30 runs (77 to 78 atoms): 201 to 1,314 s each on 16 vCPUs (AMD EPYC, Intel Xeon).", "a search for resting places and paths, by the learned potential PET-MAD-S 1.6 (78 atoms): 602 s on 8 vCPUs (Intel Xeon).", "r²SCAN+rVV10 climbing elastic band in our DFT code, with a search for lower electronic states at its top, 2 runs (78 atoms): 1,632 to 3,345 s each on 16 vCPUs (AMD EPYC).", "single points in our DFT code, with searches for lower electronic states, by r²SCAN+rVV10, rev-vdW-DF2, RPBE, 6 runs (1 to 78 atoms): 50 to 2,727 s each on 16 vCPUs (AMD EPYC, AMD EPYC 9755).", "HSE06+rVV10 single point in our DFT code, started from r²SCAN+rVV10's, with searches for lower electronic states, 4 runs (1 to 78 atoms): 21 to 97 s each on one H100.", "single points in our DFT code, with searches for lower electronic states, by r²SCAN+rVV10 (77 atoms): 487 s on 16 vCPUs (Intel Xeon).", "HSE06+rVV10 single point in our DFT code, started from r²SCAN+rVV10's, with searches for lower electronic states (77 atoms): 182 s on one H200.", "r²SCAN+rVV10 relaxation of the solid metal in our DFT code (1 atoms): 23 s on 8 vCPUs (AMD EPYC)."]}